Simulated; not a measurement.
{"formula": "Na2LiMnAs2", "space_group": "Ibam", "property": "magnetocrystalline anisotropy and orbital moments", "method": {"name": "r²SCAN with spin–orbit coupling, in the projected form, by second variation, summed by tetrahedra", "program": "dft", "known_error": "On 20 ferromagnetic metals in our tests, given their measured structures and orders, it had the measured easy direction for 16 and the anisotropy constant within a factor of two for 10, but another order can reverse its sign. r²SCAN has no unique form for spins that can tilt. On 60 random magnets with small cells, in the DFT code but with smearing, older PAW data and coarser k-meshes, the spin–orbit part in its multicollinear form, which we trust less, differed from the projected form's by a median of 21%, and had the other sign for 6. In the projected form, second variation came within 10% of self-consistent runs for 56 of the 58 of those that had both."}, "notes": ["The anisotropy field is 2K/M, the magnetic hardness is √(K/μ₀M²), and the bound on the energy product is for a coercivity as large as that field.", "The anisotropy is for 0 K, and includes the dipolar energy. We haven't tested the orbital moments against measurements.", "The remaining notes are on the crystal's structure and ground state.", "A non-collinear magnetic order, of which none was calculated, may be lower.", "r²SCAN can give a metal moments that are too large, or that the real one lacks, and can choose the wrong order."], "structure": {"cell": {"a": 5.973, "b": 13.826, "c": 6.019}, "sites": [["Na", "8j", 0.2367, 0.1764, 0], ["Li", "4a", 0, 0, 0.25], ["Mn", "4b", 0.5, 0, 0.25], ["As", "8j", 0.2313, 0.3947, 0]], "relaxed_in": "r²SCAN", "starting_structure": "a calculated one from the Alexandria database"}, "values": {"anisotropy_constant_MJ_per_m3": 0.44, "anisotropy_energy_meV_per_magnetic_atom": 0.34, "easy_axis": "c", "hard_axis": "b", "direction_is_clear_of_the_k_point_error": true, "anisotropy_field_T": 2.9, "magnetic_hardness_parameter": 1.98, "bound_on_the_energy_product_kJ_per_m3": 28, "spin_magnetisation_T": 0.38, "orbital_moments_μB": {"spins along c": {"Mn": 0.02, "As": 0.014}, "spins along a": {"Mn": 0.02, "As": 0.012}}}, "ground_state": {"method": "r²SCAN", "program": "dft", "energy_above_hull_meV_per_atom": 24, "magnetic_order": "ferromagnetic"}, "notes_on_the_results": {"notes": ["Spin–orbit coupling is added to the collinear state by second variation. In r²SCAN the spin moments within atomic spheres are Mn 3.83, As −0.10 μB.", "The easiest direction is c. Spins along a cost 0.339 meV per magnetic atom more, and along b, the hardest, 0.511. The barrier between the first two is K = 0.44 MJ/m³, to within about 0.03 from the k-points and how they are summed.", "In meV per magnetic atom, the energy along a less that along c is made of +0.233 from spin–orbit coupling in second variation with smearing, +0.023 from removing the smearing and +0.083 from the dipolar fields between the atoms (without a sample's shape). Half the change in each element's spin–orbit energy is Na +0.001, Li +0.000, Mn −0.067, As +0.285. That splits what two elements cause together equally between them, and would add up to the first part if second order were exact.", "Orbital moments are means over a site's atoms, projected on orthogonalised (Löwdin) atomic orbitals, in second variation, and positive where parallel to the atom's spin.", "The dipolar part is summed over the spin density of the run without spin–orbit coupling. It leaves out each atom's field on itself, taking an atom to be all the points that lie nearest to it. With touching spheres as the atoms, it would be +0.080 meV per magnetic atom, in place of +0.083.", "In its projected form, r²SCAN sees the spin density only along the direction that is being tested, so a tilt of the spins away from that direction has no exchange field.", "The finest k-mesh has 1,176 points. The directions' energies are summed on it by tetrahedra, which have no smearing but converge more slowly with the k-mesh. The density, the spin and orbital moments and the elements' shares have a Gaussian smearing of 0.1 eV. The PAW data and the cutoff, of 528 eV, are the defaults of the DFT code."]}, "run_times": {"this_property": ["r²SCAN single point (12 atoms, 147 k-points, spin-polarised): 31 s on 4 vCPUs (Intel Xeon).", "NumPy and SciPy, dipolar sum over the spin density: 9 s on 4 vCPUs (Intel Xeon).", "r²SCAN single point with force-theorem magnetic anisotropy, continued from the converged state (12 atoms, 147 k-points, 1,176-point k-mesh for the non-self-consistent bands, spin-polarised): 3.7 min on 4 vCPUs (Intel Xeon).", "Together these used 18 vCPU-minutes."]}}